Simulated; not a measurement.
{"formula": "La3Ni2Ag4", "space_group": "C2/m", "property": "electric field gradients and quadrupole couplings", "method": {"name": "r²SCAN", "program": "our DFT code", "known_error": "In our tests on 74 crystals, 83 quadrupole couplings of various elements lay typically 10% from the measured ones, and within 25% four times in five, though small ones can be far off."}, "notes": ["The gradients are for atoms at rest. Vzz is the tensor's principal value of largest size. A coupling is the size of eQVzz/h, for the isotope's tabulated quadrupole moment Q (Stone, IAEA, INDC(NDS)-0833, 2021). A site's number counts its element's sites in the structure's order.", "The gradient at Ni is less sure than the known error says. In our repeats of gradients over 0.3 × 10²¹ V/m² that passed our other checks, our DFT code's and VASP's sizes differed by over a quarter at 17 of 48 sites of Ni and 12 of 44 of Ir, against 4% of all others."], "caution": "Some of these results are doubtful; see the notes after them.", "values": {"sites": {"La1": {"Vzz_1e21_V_per_m2": 1.86, "asymmetry": 0.12, "Vzz_axis": "at 59° to its shortest bond (to Ni)", "isotope": "139La", "quadrupole_coupling_size_MHz": 9.28, "highest_NQR_line_MHz": 1.99}, "La2": {"Vzz_1e21_V_per_m2": -3.81, "asymmetry": 0.44, "Vzz_axis": "along b", "isotope": "139La", "quadrupole_coupling_size_MHz": 19.0, "highest_NQR_line_MHz": 3.98}, "Ni": {"Vzz_1e21_V_per_m2": -5.25, "asymmetry": 0.96, "isotope": "61Ni", "quadrupole_coupling_size_MHz": 20.6, "highest_NQR_line_MHz": 11.8}, "Ag1": {"Vzz_1e21_V_per_m2": 6.03, "asymmetry": 0.3}, "Ag2": {"Vzz_1e21_V_per_m2": -10.3, "asymmetry": 0.53}}}, "structure": {"cell": {"a": 11.583, "b": 4.248, "c": 9.214, "beta": 115.23}, "sites": [["La", "2a", 0, 0, 0], ["La", "4i", 0.3119, 0, 0.365], ["Ni", "4i", 0.3887, 0, 0.7314], ["Ag", "4i", 0.0192, 0, 0.3547], ["Ag", "4i", 0.2679, 0, 0.9184]], "relaxed_in": "r²SCAN", "starting_structure": "a calculated one from the Alexandria database"}, "ground_state": {"method": "r²SCAN", "program": "our DFT code", "energy_above_hull_meV_per_atom": 70, "magnetic_order": "none"}, "notes_on_the_results": {"notes": ["At Ni, Ag1 and Ag2, a coarser mesh of k-points may change the gradient by up to a quarter, or by 0.04 × 10²¹ V/m² where it is small.", "Where the asymmetry is near 1, Vzz's sign and axis say little."]}, "run_times": {"this_property": ["Our DFT code, r²SCAN single point with electric field gradients, 2 runs (9 atoms): 28 s (972 k-points) and 50 s (1,920 k-points) on 16 vCPUs."]}}